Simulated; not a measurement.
{"formula": "CuCrO2", "space_group": "R-3m", "property": "relaxed structure and ground state", "method": {"name": "MS2", "program": "VASP 6.6.1", "in_general": "The crystal is relaxed with density functional theory in VASP, a plane-wave PAW code, using MS2, a meta-GGA functional, with spin. DFT starts from a learned potential's guess (PET-MAD or PET-OMat) where that lies near the starting structure, and from the starting structure too where the guess goes far. A few collinear magnetic orders are tried wherever a moment survives, and the relaxation keeps the starting symmetry unless such an order lowers it. All this is at 0 K, for perfectly ordered crystals, without zero-point energy, spin–orbit coupling, a Hubbard U or long-range dispersion forces. VASP gives the energies, forces and stresses, and our own optimiser moves the atoms and the cell, with the stress corrected for the finite cutoff. In our tests, runs on one structure settled in states up to 0.17 eV per atom apart, and volumes were up to 8% too small."}, "structure": {"cell": {"a": 2.953, "c": 17.147}, "sites": [["Cu", "3a", 0, 0, 0], ["Cr", "3b", 0, 0, 0.5], ["O", "6c", 0, 0, 0.1074]], "relaxed_in": "MS2", "starting_structure": "a measured one from the Crystallography Open Database", "before_relaxation": {"space_group": "R-3m", "cell": {"a": 2.973, "c": 17.1}, "sites": [["Cu", "3a", 0, 0, 0], ["Cr", "3b", 0, 0, 0.5], ["O", "6c", 0, 0, 0.1079]]}}, "values": {"volume_Å3_per_atom": 10.79, "density_g_per_cm3": 5.68, "formation_energy_eV_per_atom": -1.647, "band_gap_eV": 1.94, "least_direct_gap_eV": 2.07, "magnetic_order": "antiferromagnetic", "net_spin_moment_μB_per_formula_unit": 0.0, "largest_atomic_spin_moment_μB": 2.35}, "measured": ["Measured at an unlisted temperature: a = 2.973 Å and c = 17.100 Å (Zeitschrift für Kristallographie 211, 482, 1996; COD 8104066). The relaxed volume is 1.1% smaller. In the measured cell, the relaxed fractional coordinates put every atom within 0.01 Å of its measured place."], "notes_on_the_results": {"notes": ["Relaxed CuCrO₂: space group R-3m, 4 atoms in the primitive cell, 10.79 Å³ per atom, 5.68 g/cm³", "Neighbours: Cu has 2 O at 1.84 Å (180° apart). Cr has 6 O at 1.99 Å [CrO₆ octahedron, angles 84 to 96°]. O has 1 Cu at 1.84 Å and 3 Cr at 1.99 Å. The shortest Cu–Cu distance is 2.95 Å, Cr–Cr 2.95 Å and Cu–Cr 3.33 Å.", "Formation energy: −1.647 eV per atom, from fcc Cu (space group Fm-3m), antiferromagnetic bcc Cr (space group Im-3m) and O₂ molecules.", "Magnetism: antiferromagnetic, with no net moment. Spins are opposed in 2/3 of the Cr–Cr pairs at 2.95 Å. The moments within atomic spheres, whose radii are about 0.4 of each atom's shortest bond and so grow with it, are Cr ±2.35 μB.", "This is the lowest state found from ten collinear starts. On the structure relaxed from parallel spins, rougher runs with fewer k-points give the states these energies in meV per Cr, by the share of Cr–Cr pairs that are opposed: 2/3 at 2.98 Å, 2/3 at 5.16 Å and 1/3 at 5.92 Å, −16.7; 2/3 at 2.98 Å, 1/3 at 5.16 Å and 1/3 at 5.92 Å, −14.6; 2/3 at 2.98 Å, 2/3 at 5.16 Å and half at 5.92 Å, −14.6; this order (2/3 at 2.98 Å, 1/3 at 5.16 Å and 2/3 at 5.92 Å), −14.5; parallel, 0. With each relaxed and with the full k-points, this state lies 26 meV per Cr below parallel spins. The order that is lowest in the list ends 1.4 meV per Cr above this one. The list leaves out further states, from −13.8 up.", "This order strains the crystal by up to 0.5% and shifts atoms by up to 0.02 Å, which is averaged out in the structure above.", "Band gap (MS2): 1.94 eV, indirect. The least direct gap is 2.07 eV. That is in the zone of the magnetic cell, which is 4 times as large as the crystal's primitive cell and folds its bands."]}, "run_times": {"this_calculation": ["VASP, MS2 single point, 13 runs: from 34 s (4 atoms, 108 k-points, spin-polarised, light settings) to 6.9 min (16 atoms, 32 k-points, spin-polarised, light settings) on 4 vCPUs, summing to 38 min.", "VASP, MS2 single point, 5 runs (spin-polarised): from 3.6 min (8 atoms, 256 k-points) to 26 min (16 atoms, 128 k-points) on 16 vCPUs, summing to 44 min.", "The learned potential PET-OMat, finite-difference Hessian to precondition DFT's relaxation, 4 runs: from 7 s (8 atoms) to 13 s (4 atoms) on 4 vCPUs (AMD EPYC), summing to 36 s.", "VASP, MS2 relaxation (4 atoms, 108 k-points, spin-polarised, 3 steps): 4.3 min on 4 vCPUs (AMD EPYC).", "VASP, MS2 relaxation, 3 runs (spin-polarised): from 6.2 min (4 atoms, 500 k-points, 3 steps) to 17 min (16 atoms, 30 k-points, 5 steps) on 16 vCPUs (AMD EPYC), summing to 31 min.", "VASP, MS2 single point with band energies (16 atoms, 128 k-points, bands at 223 k-points, spin-polarised): 31 min on 16 vCPUs (AMD EPYC).", "Together these used 31 vCPU-hours."]}}